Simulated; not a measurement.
{"title": "On α-cristobalite SiO₂(101) with 4.9 F per nm², AlCl(CH₃)₂ hands one CH₃ to one Si atom, and leaves with one of the surface's halogen atoms", "sort": "barrier of a ligand exchange", "process": "A model of a step in thermal atomic layer etching. Materials and reagents are varied systematically, so this pair needn't be a known or workable etch.", "equation": "F* + AlCl(CH₃)₂ → CH₃* + AlFCl(CH₃)", "notation": "A star marks what is bound to the surface. Each gas is the one written molecule, though some would condense or form dimers, as those of Al and Ga do strongly.", "surface": "α-cristobalite SiO₂(101) with 4.9 F per nm². The reacting atom is one of the top Si atoms, chosen for its bonds to F. It starts with 3 O and 1 F as neighbours, of which 1 F is terminal. Only paths that hand the ligand to that atom were searched.", "series": [{"series": "On fluorides and fluorinated surfaces, AlCl(CH₃)₂ hands one CH₃ to a metal atom, and leaves with one of the surface's halogen atoms", "what_changes": "the surface", "here": "α-cristobalite SiO₂(101) with 4.9 F per nm²"}, {"series": "On α-cristobalite SiO₂(101) with 4.9 F per nm², a reagent hands one CH₃ to one Si atom, and leaves with one of the surface's halogen atoms", "what_changes": "the reagent", "here": "AlCl(CH₃)₂"}, {"series": "On α-cristobalite SiO₂(101) with 4.9 F per nm², a compound of Al hands one CH₃ to one Si atom, and leaves with one of the surface's halogen atoms", "what_changes": "the ligands that stay", "here": "AlCl(CH₃)₂"}], "method": {"slab": "The slab was cut from the bulk crystal, with two sheets of tetrahedra. Its lowest layers are held at the bulk's places, and their cut bonds are capped with H. Its top was annealed with the learned potential PET-MAD-S 1.6, and r²SCAN+rVV10 then chose among several forms. For this record DFT relaxed all but the 40 held atoms of the slab's 104 (Si₃₂H₈O₅₆F₈), in a periodic cell of 12.86 by 12.86 Å at 99° (1.63 nm²) that is 25 Å high.", "dft": "Plane-wave PAW DFT, with a cutoff of 570 eV (around which the plane waves fade out), the Γ point alone, Gaussian smearing of 0.02 eV and a dipole correction. Each gas is one molecule in a box, at the same cutoff. Structures were converged on r²SCAN+rVV10's own forces, to 0.03 eV/Å unless a doubt says otherwise, by our optimiser, in which a learned potential only chooses the next point. Each energy is then a single point with a search for lower electronic states, magnetic ones included. The values in HSE06-D3(BJ), rev-vdW-DF2, RPBE and ωB97M-V are such single points on r²SCAN+rVV10's structures, and not those methods' own minima or saddles. RPBE has no dispersion term, so can put a state that dispersion binds, as it does a large adsorbed molecule, far too high.", "search": "Paths were searched with the potential PET-MAD (PET-MAD-S 1.6, learned from r²SCAN without spin), with D3(BJ) added. From 2 choices of reacting atoms it relaxed 224 poses with the bonds half made, tried to climb from 32 of them to saddles, and drove the bonds from 20 other starts, and found 33 paths, repeats included. 3 of the lowest paths were then tried in DFT. The record gives one that runs downhill from the gas if there is one, and otherwise the lowest, preferring those without side reactions. Each saddle has a negative curvature in DFT, and was followed down on both sides. A lower path, or another reaction altogether, may exist. Any barrier between the gas and the path's start wasn't searched for in DFT. Where a path's products lie above its saddle, it was ranked mostly by their energy in the potential. The potential also searched for deeper bound states, from about 30 starts in which the ligand had already passed. In r²SCAN+rVV10, none had a rise to the products over 0.1 eV above the path's largest.", "clusters": "A value “on a cluster” is the slab's in ωB97M-V, plus the named method's less ωB97M-V's on C2H12AlClF2O3Si2, which is cut from each structure around the reacting atoms, with H on its 6 cut bonds. A gas is its own cluster. Those runs are the DFT code's, all-electron and scalar-relativistic, with the functionals in x2c-TZVPPall with added diffuse functions, and with no counterpoise correction. CCSD(T) is on restricted Hartree–Fock orbitals, with a frozen core and frozen natural orbitals, in x2c-TZVPPall, and MP2 adds the step to x2c-QZVPPall with diffuse functions, without extrapolating. Whatever the cluster leaves out, such as most of a molecule's binding by dispersion, stays the hybrid's. As a test of the cut, the change from r²SCAN+rVV10 to ωB97M-V in the barrier differs by 0.01 eV between cluster and slab, or 1% of that value.", "zero_point_terms": "They are harmonic, from the vibrations of 15 atoms at and around the reacting bonds, with all the others held.", "warnings": "The optimiser's points go through the program's interface for dynamics, which can warn of a trajectory's energy whenever the search jumps to an unrelated structure. A real change of electronic state at a given structure shows against its single point, and is then listed as a doubt."}, "known_errors": ["This sort missed our check against the temperatures at which chlorosilanes begin to exchange Cl for F on fluoride powders, which tests only an order. Over 14 cases, the path's highest point over the free reagent in r²SCAN+rVV10 put 16 of 22 like pairs (73%) in the measured order, where the mark was 75% and chance gives 50%. No other reagent or sort of surface was tested. Si(CH₃)₄, which doesn't react, lay above SiCl₄ on 5 of the 5 fluorides that have both values, where the mark was 5 of 6. No single step's measured barrier was found.", "A search with twice the effort and another seed led DFT to a highest saddle or a product over 0.1 eV lower in 8 of 28 repeated cases (by up to 1.19 eV), and to another sort of outcome in 3. On bare oxides alone, it found a lower one in 4 of 7. A finer k-mesh changed 14 cases' energies by 0.003 eV on average (0.4% of their mean size), and by at most 0.01.", "Molecules and crystals passed our check of the changes between like cases, against measured or tabulated enthalpies, which include the vibrations that these energies lack. r²SCAN+rVV10's mean errors, with their shares of the enthalpies' mean size, were 0.17 eV (5%) for 19 sublimations of halides, 0.10 eV (9%) for 13 gaseous dimers and adducts, 0.31 eV (33%) for 9 gas reactions that each exchange two to four F for Cl (half of it from InF₃ alone) and 0.33 eV (35%) for 4 reactions that form gaseous acetylacetonates. In the first two groups its values mostly lie above the enthalpies. On r²SCAN+rVV10's structures the four shares were 4, 8, 50 and 52% in HSE06-D3(BJ); 11, 10, 39 and 46% in rev-vdW-DF2; 43, 42, 41 and 53% in RPBE; 4, 5, 35 and 24% in ωB97M-V.", "Energies are electronic ones, extrapolated to no smearing, with no zero-point, thermal or entropy terms and no spin–orbit coupling. They hold for this slab and coverage, and the slab's size wasn't varied for this case."], "reacting_bonds": {"site_and_mechanism": "Al goes to a terminal F of the same Si atom", "bonds_to_form": ["C111–Si82", "Al105–F102"], "bonds_to_break": ["Al105–C111"], "bonds_free_to_break_or_stay": ["F102–Si82"]}, "outcome": "One saddle was found on the path.", "values": [{"quantity": "barrier", "definition": "The energy of the saddle less that of the path's start.", "eV": {"r²SCAN+rVV10": 0.84, "CCSD(T) on a cluster": 0.98, "HSE06-D3(BJ)": 0.87, "rev-vdW-DF2": 0.82, "RPBE": 0.97, "ωB97M-V": 0.9}, "agreement": "The slab's 4 methods with dispersion span 0.08 eV, or 10% of r²SCAN+rVV10's value.", "zero_point_term_to_add_eV": {"r²SCAN+rVV10": 0.02}}, {"quantity": "saddle's energy from the gas", "definition": "The energy of the saddle less that of the reactants apart. It's negative where the saddle lies below the gas's level.", "eV": {"r²SCAN+rVV10": 0.25, "CCSD(T) on a cluster": 0.42, "HSE06-D3(BJ)": 0.27, "rev-vdW-DF2": 0.37, "RPBE": 1.13, "ωB97M-V": 0.3}, "agreement": "The slab's 4 methods with dispersion agree on the sign, and span 0.12 eV, or 48% of r²SCAN+rVV10's value. RPBE, without dispersion, has the same sign as r²SCAN+rVV10.", "zero_point_term_to_add_eV": {"r²SCAN+rVV10": 0.05}}, {"quantity": "reverse barrier", "definition": "The energy of the saddle less that of intermediate 2. Each method takes its own largest such value, among the sound states that it calculated, so in RPBE it's from the path's end to the saddle.", "eV": {"r²SCAN+rVV10": 1.57, "CCSD(T) on a cluster": 1.71, "HSE06-D3(BJ)": 1.58, "rev-vdW-DF2": 1.56, "RPBE": 1.6, "ωB97M-V": 1.61}, "agreement": "The slab's 4 methods with dispersion span 0.05 eV, or 3% of r²SCAN+rVV10's value.", "zero_point_term_to_add_eV": {"r²SCAN+rVV10": -0.01}}, {"quantity": "largest rise", "definition": "Each method's own largest rise from one state to a later one, between the reactants and the products, among the states that it calculated. In r²SCAN+rVV10 it's from the path's start to the saddle.", "eV": {"r²SCAN+rVV10": 0.84, "CCSD(T) on a cluster": 0.98, "HSE06-D3(BJ)": 0.87, "rev-vdW-DF2": 0.82, "RPBE": 1.13, "ωB97M-V": 0.9}, "agreement": "The slab's 4 methods with dispersion span 0.08 eV, or 10% of r²SCAN+rVV10's value.", "zero_point_term_to_add_eV": {"r²SCAN+rVV10": 0.02}}, {"quantity": "adsorption energy", "definition": "The energy of the path's start less that of the reactants apart. It's negative where the gas binds. That state is a chemically bound adduct, with Al105–F102 formed. Only places near the reacting sites were searched.", "eV": {"r²SCAN+rVV10": -0.59, "CCSD(T) on a cluster": -0.56, "HSE06-D3(BJ)": -0.59, "rev-vdW-DF2": -0.45, "RPBE": 0.16, "ωB97M-V": -0.6}, "agreement": "The slab's 4 methods with dispersion agree on the sign, and span 0.15 eV, or 25% of r²SCAN+rVV10's value. RPBE, without dispersion, has the opposite sign to r²SCAN+rVV10.", "zero_point_term_to_add_eV": {"r²SCAN+rVV10": 0.03}}, {"quantity": "reaction energy", "definition": "The energy of the products apart less that of the reactants apart. It's negative where the step releases energy. The surface after was relaxed from this path's end, and may not be in its lowest form.", "eV": {"r²SCAN+rVV10": -0.58, "CCSD(T) on a cluster": -0.6, "HSE06-D3(BJ)": -0.61, "RPBE": -0.55, "ωB97M-V": -0.61}, "zero_point_term_to_add_eV": {"r²SCAN+rVV10": 0.03}}, {"quantity": "reaction energy before anything leaves", "definition": "The energy of the path's end less that of the reactants apart.", "eV": {"r²SCAN+rVV10": -1.23, "CCSD(T) on a cluster": -1.22, "HSE06-D3(BJ)": -1.28, "rev-vdW-DF2": -1.15, "RPBE": -0.46, "ωB97M-V": -1.24}, "agreement": "The slab's 4 methods with dispersion agree on the sign, and span 0.13 eV, or 11% of r²SCAN+rVV10's value. RPBE, without dispersion, has the same sign as r²SCAN+rVV10.", "zero_point_term_to_add_eV": {"r²SCAN+rVV10": 0.06}}, {"quantity": "desorption energy of what leaves", "definition": "The energy of the products apart less that of the path's end. It includes the surface's relaxation afterwards, and no barrier to it was searched for.", "eV": {"CCSD(T) on a cluster": 0.63, "HSE06-D3(BJ)": 0.67, "rev-vdW-DF2": 0.5, "RPBE": -0.09, "ωB97M-V": 0.63}, "zero_point_term_to_add_eV": {"r²SCAN+rVV10": -0.03}}], "rate_constants": {"about": "log₁₀ of rates in s⁻¹ over one saddle at one site, by harmonic transition-state theory. Each takes its method's energies, and r²SCAN+rVV10's quantum vibrations of the atoms that the zero-point terms cover, with those under 50 cm⁻¹ raised to that. The spread is that of the methods with dispersion. It isn't the whole error, since tunnelling, other paths, anharmonic motion and the other atoms' entropy are left out. None is given where a barrier is too low for the theory, or from a molecule that the method binds by under 3kT. They haven't been checked against measurements, and aren't rates of growth or etching.", "tables": [{"of": "From the gas over the saddle. It's for a free site and an ideal gas at 1 Torr, and holds while adsorbed molecules mostly desorb again. None is given where they would mostly fill the site.", "rates": [{"celsius": 150, "log10_per_second": {"r²SCAN+rVV10": -4.7, "CCSD(T) on a cluster": -6.7, "HSE06-D3(BJ)": -5.0, "rev-vdW-DF2": -6.1, "RPBE": -15.2, "ωB97M-V": -5.3}, "spread_in_decades": 2.0}, {"celsius": 250, "log10_per_second": {"r²SCAN+rVV10": -3.9, "CCSD(T) on a cluster": -5.5, "HSE06-D3(BJ)": -4.2, "rev-vdW-DF2": -5.1, "RPBE": -12.4, "ωB97M-V": -4.4}, "spread_in_decades": 1.6}, {"celsius": 350, "log10_per_second": {"r²SCAN+rVV10": -3.4, "CCSD(T) on a cluster": -4.8, "HSE06-D3(BJ)": -3.6, "rev-vdW-DF2": -4.4, "RPBE": -10.6, "ωB97M-V": -3.8}, "spread_in_decades": 1.4}]}, {"of": "From the path's start over the saddle. The molecule can desorb instead, so this doesn't rank gases by how readily they react.", "rates": [{"celsius": 150, "log10_per_second": {"r²SCAN+rVV10": 1.2, "CCSD(T) on a cluster": -0.4, "HSE06-D3(BJ)": 0.9, "rev-vdW-DF2": 1.5, "RPBE": null, "ωB97M-V": 0.6}, "spread_in_decades": 1.9}, {"celsius": 250, "log10_per_second": {"r²SCAN+rVV10": 3.2, "CCSD(T) on a cluster": 1.8, "HSE06-D3(BJ)": 2.9, "rev-vdW-DF2": 3.4, "RPBE": null, "ωB97M-V": 2.6}, "spread_in_decades": 1.6}, {"celsius": 350, "log10_per_second": {"r²SCAN+rVV10": 4.5, "CCSD(T) on a cluster": 3.3, "HSE06-D3(BJ)": 4.3, "rev-vdW-DF2": 4.6, "RPBE": null, "ωB97M-V": 4.0}, "spread_in_decades": 1.3}]}, {"of": "Backwards from intermediate 2 over the saddle. The molecule can desorb instead, so this doesn't rank gases by how readily they react.", "rates": [{"celsius": 150, "log10_per_second": {"r²SCAN+rVV10": -6.7, "CCSD(T) on a cluster": -8.4, "HSE06-D3(BJ)": -6.8, "rev-vdW-DF2": -6.5, "RPBE": null, "ωB97M-V": -7.2}, "spread_in_decades": 1.9}, {"celsius": 250, "log10_per_second": {"r²SCAN+rVV10": -3.1, "CCSD(T) on a cluster": -4.5, "HSE06-D3(BJ)": -3.3, "rev-vdW-DF2": -3.0, "RPBE": null, "ωB97M-V": -3.5}, "spread_in_decades": 1.5}, {"celsius": 350, "log10_per_second": {"r²SCAN+rVV10": -0.7, "CCSD(T) on a cluster": -1.9, "HSE06-D3(BJ)": -0.8, "rev-vdW-DF2": -0.7, "RPBE": null, "ωB97M-V": -1.1}, "spread_in_decades": 1.2}]}]}, "notes": ["Where two minima follow each other on the path, the saddle between them wasn't located. They can differ in conformation or in bonding.", "The bond Al105–F102 is already made at the path's start, so the reagent is chemically bound there, and any barrier to that bond's forming is unknown."], "states": {"about": "All of these are r²SCAN+rVV10's, unless a key names another method. An atom's number is its place in the cell, and a bonded neighbour is any atom within about 1.3 times the sum of the covalent radii, which at a saddle can be a mere contact. Energies count from the surface before the step, with any arriving gas far away. An imaginary wavenumber is from DFT's curvature along a direction that the optimiser's model gave, so its size is a lower limit. Stiff vibrations are the harmonic ones above 1300 cm⁻¹, of the atoms around the reacting bonds alone. A slab's gap and edges are those of the whole thin slab at its k-points, surface states and underside included, so they aren't the material's own. Where a molecule has no bound empty level, its LUMO is a state of its box. The dipole is the whole cell's, and is positive where its positive end is on top.", "in_order": [{"state": "the surface before the step", "is": "a minimum", "lengths_Å": {"F102–Si82": 1.57}, "bonded_neighbours_Å": {"Si82": "F102 1.57, O86 1.61, O80 1.61, O58 1.62", "F102": "Si82 1.57"}, "bader_charges_e": {"Si82": 3.37, "F102": -0.86}, "gap_eV": {"r²SCAN+rVV10": 7.07, "HSE06-D3(BJ)": 8.23}, "band_edges_from_the_vacuum_eV": {"r²SCAN+rVV10": {"highest_filled": -9.39, "lowest_empty": -2.32}, "HSE06-D3(BJ)": {"highest_filled": -10.29, "lowest_empty": -2.06}}, "dipole_e_Å": -1.07}, {"state": "the arriving gas", "is": "a molecule of AlC₂H₆Cl", "lengths_Å": {"Al105–C111": 1.94}, "bonded_neighbours_Å": {"Al105": "C111 1.94, C107 1.94, Cl106 2.11", "C111": "H112 1.09, H113 1.09, H114 1.09, Al105 1.94"}, "bader_charges_e": {"Al105": 2.36, "C111": -0.77}, "homo_lumo_gap_eV": {"r²SCAN+rVV10": 5.82, "HSE06-D3(BJ)": 6.49}}, {"state": "the path's start", "is": "a minimum", "energy_eV": -0.59, "lengths_Å": {"C111–Si82": 3.73, "Al105–F102": 2.15, "Al105–C111": 1.95, "F102–Si82": 1.61}, "bonded_neighbours_Å": {"Si82": "O86 1.59, O80 1.60, O58 1.60, F102 1.61", "F102": "Si82 1.61, Al105 2.15", "Al105": "C107 1.94, C111 1.95, Cl106 2.15, F102 2.15", "C111": "H112 1.09, H114 1.09, H113 1.10, Al105 1.95"}, "bader_charges_e": {"Si82": 3.37, "F102": -0.9, "Al105": 2.4, "C111": -0.74, "sum over the atoms from the gas": 0.04}, "gap_eV": {"r²SCAN+rVV10": 4.43, "HSE06-D3(BJ)": 5.32}, "dipole_e_Å": -1.14}, {"state": "intermediate 1", "is": "a minimum", "energy_eV": -0.59, "lengths_Å": {"C111–Si82": 3.8, "Al105–F102": 2.16, "Al105–C111": 1.95, "F102–Si82": 1.61}}, {"state": "the saddle", "is": "a saddle", "energy_eV": 0.25, "lengths_Å": {"C111–Si82": 2.15, "Al105–F102": 1.81, "Al105–C111": 2.08, "F102–Si82": 1.78}, "angles_deg": {"Al105–C111–Si82": 82, "F102–Si82–C111": 84, "C111–Al105–F102": 86, "Si82–F102–Al105": 102}, "imaginary_wavenumber_per_cm": 29, "bonded_neighbours_Å": {"Si82": "O80 1.63, O86 1.63, O58 1.68, F102 1.78, C111 2.15", "F102": "Si82 1.78, Al105 1.81", "Al105": "F102 1.81, C107 1.92, C111 2.08, Cl106 2.10", "C111": "H112 1.09, H113 1.09, H114 1.11, Al105 2.08, Si82 2.15"}, "bader_charges_e": {"Si82": 3.31, "F102": -0.92, "Al105": 2.46, "C111": -0.86}, "gap_eV": {"r²SCAN+rVV10": 5.93, "HSE06-D3(BJ)": 6.82}, "dipole_e_Å": -0.62}, {"state": "intermediate 2", "is": "a minimum", "energy_eV": -1.32, "lengths_Å": {"C111–Si82": 1.82, "Al105–F102": 1.66, "Al105–C111": 4.14, "F102–Si82": 4.73}, "bonded_neighbours_Å": {"Si82": "O86 1.63, O80 1.63, O58 1.64, C111 1.82", "F102": "Al105 1.66", "Al105": "F102 1.66, F98 2.02, C107 1.93, Cl106 2.10", "C111": "H112 1.09, H114 1.09, H113 1.09, Si82 1.82"}, "bader_charges_e": {"Si82": 3.25, "F102": -0.89, "Al105": 2.49, "C111": -0.83}, "gap_eV": {"r²SCAN+rVV10": 5.45, "HSE06-D3(BJ)": 6.38}, "dipole_e_Å": -1.12, "other_bonds_since_the_reactants": "F98–Al105 formed"}, {"state": "the path's end", "is": "a minimum", "energy_eV": -1.23, "lengths_Å": {"C111–Si82": 1.82, "Al105–F102": 1.65, "Al105–C111": 4.08, "F102–Si82": 4.86}, "bonded_neighbours_Å": {"Si82": "O86 1.63, O80 1.63, O58 1.64, C111 1.82", "F102": "Al105 1.65", "Al105": "F102 1.65, F98 2.01, C107 1.93, Cl106 2.11", "C111": "H112 1.09, H114 1.09, H113 1.09, Si82 1.82"}, "bader_charges_e": {"Si82": 3.25, "F102": -0.89, "Al105": 2.49, "C111": -0.83}, "gap_eV": {"r²SCAN+rVV10": 5.33, "HSE06-D3(BJ)": 6.27}, "dipole_e_Å": -1.17, "other_bonds_since_the_reactants": "F98–Al105 formed"}, {"state": "the surface after the step", "is": "a minimum", "lengths_Å": {"C111–Si82": 1.83}, "stiff_vibrations_per_cm": [1441, 1447, 3036, 3117, 3121], "bonded_neighbours_Å": {"Si82": "O86 1.63, O80 1.63, O58 1.64, C111 1.83", "C111": "H112 1.09, H113 1.09, H114 1.09, Si82 1.83"}, "bader_charges_e": {"Si82": 3.26, "C111": -0.81}, "gap_eV": {"r²SCAN+rVV10": 6.92, "HSE06-D3(BJ)": 7.95}, "band_edges_from_the_vacuum_eV": {"r²SCAN+rVV10": {"highest_filled": -8.91, "lowest_empty": -1.99}, "HSE06-D3(BJ)": {"highest_filled": -9.68, "lowest_empty": -1.74}}, "dipole_e_Å": -0.76}, {"state": "the leaving gas", "is": "a molecule of AlCH₃ClF", "lengths_Å": {"Al105–F102": 1.64}, "stiff_vibrations_per_cm": [1444, 1444, 3033, 3101, 3123], "bonded_neighbours_Å": {"F102": "Al105 1.64", "Al105": "F102 1.64, C107 1.92, Cl106 2.09"}, "bader_charges_e": {"F102": -0.89, "Al105": 2.44}, "homo_lumo_gap_eV": {"r²SCAN+rVV10": 6.89, "HSE06-D3(BJ)": 7.41}}]}, "structures": {"about": "Positions in Å of the reacting groups and the atoms that hold them, with the vacuum along +z. The minima and saddles are r²SCAN+rVV10's. The slab is periodic in its plane, so two bonded atoms may be printed a cell apart.", "the path's start": "O58 3.65 1.50 11.74; O80 2.13 3.51 12.42; Si82 3.50 2.74 12.74; O86 4.75 3.72 12.78; F98 3.40 -1.58 13.75; F102 3.39 2.16 14.24; Al105 4.54 2.71 15.97; Cl106 6.48 2.20 15.17; C107 3.76 1.39 17.15; H108 2.70 1.57 17.33; H109 3.87 0.38 16.75; H110 4.25 1.39 18.13; C111 4.10 4.60 15.91; H112 4.83 5.19 15.34; H113 3.11 4.78 15.47; H114 4.06 5.04 16.91", "the saddle": "O58 3.70 1.72 11.66; O80 2.10 3.45 12.43; Si82 3.48 2.77 12.95; O86 4.85 3.64 12.84; F98 3.39 -1.66 13.81; F102 3.45 1.30 13.96; Al105 3.74 1.99 15.62; Cl106 5.83 2.01 15.85; C107 2.52 1.28 16.91; H108 1.49 1.27 16.55; H109 2.78 0.24 17.15; H110 2.53 1.84 17.85; C111 3.05 3.78 14.81; H112 3.15 4.71 14.25; H113 2.00 3.72 15.12; H114 3.66 4.05 15.70", "the path's end": "O58 3.65 1.54 11.74; O80 2.19 3.58 12.39; Si82 3.48 2.71 12.88; O86 4.79 3.67 12.84; F98 3.42 -1.56 13.72; F102 4.17 -0.80 16.17; Al105 3.05 -1.90 15.67; Cl106 3.66 -3.92 15.66; C107 1.17 -1.48 15.77; H108 0.93 -0.50 15.35; H109 0.55 -2.22 15.25; H110 0.83 -1.47 16.81; C111 3.22 2.02 14.55; H112 3.12 2.83 15.28; H113 2.31 1.43 14.59; H114 4.05 1.39 14.87"}, "run_times": ["search for a molecule's low forms with the learned potential OrbMol-v2, 2 runs (7 to 10 atoms): 16 to 21 s each on 8 vCPUs (AMD EPYC).", "search for the step's paths with the learned potential PET-MAD and D3(BJ) (114 atoms): 4,739 s on 16 vCPUs (AMD EPYC).", "r²SCAN+rVV10 relaxation, with the learned potential PET-MAD choosing the steps, 8 runs (104 to 114 atoms): 36 to 186 s each on 16 vCPUs (AMD EPYC, Intel Xeon).", "r²SCAN+rVV10 single point, with a search for lower electronic states, 13 runs (104 to 114 atoms): 45 to 268 s each on 16 vCPUs (AMD EPYC, Intel Xeon).", "r²SCAN+rVV10 relaxation of a molecule in the DFT code, with the learned potential PET-MAD choosing the steps, 3 runs (7 to 10 atoms): 19 to 40 s each on 8 vCPUs (AMD EPYC).", "r²SCAN+rVV10 single point of a molecule in the DFT code, with a search for lower electronic states, 5 runs (7 to 10 atoms): 25 to 54 s each on 8 vCPUs (AMD EPYC).", "r²SCAN+rVV10 search for saddles and their ends in the DFT code, with the learned potential PET-MAD choosing the steps (114 atoms): 2,781 s on 16 vCPUs (AMD EPYC).", "rev-vdW-DF2 single point of a molecule in the DFT code, with a search for lower electronic states, 4 runs (7 to 10 atoms): 18 to 37 s each on 8 vCPUs (AMD EPYC, Intel Xeon).", "RPBE single point of a molecule in the DFT code, with a search for lower electronic states, 4 runs (7 to 10 atoms): 11 to 24 s each on 8 vCPUs (AMD EPYC).", "HSE06-D3(BJ) single point of a molecule in the DFT code, with a search for lower electronic states, 4 runs (7 to 10 atoms): 32 to 42 s each on 8 vCPUs (AMD EPYC).", "ωB97M-V single point of a molecule in the DFT code, with a search for lower electronic states, 2 runs (7 to 10 atoms): 50 to 75 s each on 8 vCPUs (AMD EPYC, Intel Xeon).", "rev-vdW-DF2 single point, with a search for lower electronic states, 3 runs (104 to 107 atoms): 32 to 52 s each on 16 vCPUs (AMD EPYC).", "RPBE single point, with a search for lower electronic states, 3 runs (104 to 107 atoms): 19 to 46 s each on 16 vCPUs (AMD EPYC).", "HSE06-D3(BJ) single point, with a search for lower electronic states, 2 runs (104 to 107 atoms): 16 to 18 s each on one H200.", "ωB97M-V single point, with a search for lower electronic states, 2 runs (104 to 107 atoms): 29 to 31 s each on one H200.", "rev-vdW-DF2 single points on 5 structures in the DFT code, with a search for lower electronic states (114 atoms): 355 s on 16 vCPUs (AMD EPYC).", "RPBE single points on 5 structures in the DFT code, with a search for lower electronic states (114 atoms): 184 s on 16 vCPUs (AMD EPYC).", "HSE06-D3(BJ) single points on 5 structures in the DFT code, with a search for lower electronic states (114 atoms): 62 s on one H200.", "ωB97M-V single points on 5 structures in the DFT code, with a search for lower electronic states (114 atoms): 161 s on one H200.", "r²SCAN+rVV10 force constants by finite differences in the DFT code, 6 runs (104 to 114 atoms): 197 to 1,607 s each on 16 vCPUs (AMD EPYC, Intel Xeon).", "r²SCAN+rVV10 force constants by finite differences in the DFT code, 2 runs (7 to 10 atoms): 241 to 255 s each on 8 vCPUs (AMD EPYC, Intel Xeon).", "search for bound states with the learned potential PET-MAD and D3(BJ) (114 atoms): 285 s on 16 vCPUs (Intel Xeon).", "HSE06-D3(BJ) single point, with a search for lower electronic states (104 atoms): 127 s on 16 vCPUs (AMD EPYC).", "ωB97M-V single point, with a search for lower electronic states (104 atoms): 360 s on 16 vCPUs (AMD EPYC).", "search for low forms with the learned potential PET-MAD and D3(BJ) (107 atoms): 985 s on 16 vCPUs (Intel Xeon).", "r²SCAN+rVV10 relaxation of a molecule in the DFT code, with the learned potential OrbMol-v2 choosing the steps, 2 runs (7 to 10 atoms): 19 to 20 s each on 16 vCPUs (AMD EPYC).", "a run of the DFT code that needed more memory, 2 runs (7 to 10 atoms): 33 to 47 s each on 8 vCPUs (AMD EPYC).", "ωB97M-V single point of a molecule in the DFT code, with a search for lower electronic states, 2 runs (7 to 10 atoms): 16 to 17 s each on one H200.", "single points of a molecule or a capped cluster in HSE06-D3(BJ), ωB97M-V, r²SCAN+rVV10, in a triple-zeta basis, in the DFT code, 8 runs (7 to 23 atoms): 7 to 24 s each on 8 vCPUs (AMD EPYC, Intel Xeon).", "CCSD(T) of a molecule or a capped cluster in a triple-zeta basis, with MP2 in a quadruple-zeta one, in the DFT code, 2 runs (13 to 16 atoms): 20 to 65 s each on 16 vCPUs (AMD EPYC, Intel Xeon).", "CCSD(T) of a molecule or a capped cluster in a triple-zeta basis, with MP2 in a quadruple-zeta one, in the DFT code, 2 runs (7 to 10 atoms): 16 to 22 s each on 8 vCPUs (Intel Xeon).", "CCSD(T) of a molecule or a capped cluster in a triple-zeta basis, with MP2 in a quadruple-zeta one, in the DFT code, 4 runs (23 atoms): 50 to 74 s each on 32 vCPUs (AMD EPYC, Intel Xeon)."]}